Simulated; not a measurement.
{"formula": "Y2MnGe2", "space_group": "C2/m", "property": "magnetocrystalline anisotropy and orbital moments", "method": {"name": "r²SCAN with spin–orbit coupling, in the projected form, by second variation, summed by tetrahedra", "program": "dft", "known_error": "On 20 ferromagnetic metals in our tests, given their measured structures and orders, it had the measured easy direction for 16 and the anisotropy constant within a factor of two for 10, but another order can reverse its sign. r²SCAN has no unique form for spins that can tilt. On 60 random magnets with small cells, in the DFT code but with smearing, older PAW data and coarser k-meshes, the spin–orbit part in its multicollinear form, which we trust less, differed from the projected form's by a median of 21%, and had the other sign for 6. In the projected form, second variation came within 10% of self-consistent runs for 56 of the 58 of those that had both."}, "notes": ["In the calculated order, spins are opposed in all of the Mn–Mn pairs at 3.29 Å and in none at 4.26 Å. The real crystal's pattern can be another.", "The anisotropy is for 0 K, and includes the dipolar energy. We haven't tested the orbital moments against measurements.", "An element's sites are numbered as they come in the structure.", "The remaining notes are on the crystal's structure and ground state.", "r²SCAN can give a metal moments that are too large, or that the real one lacks, and can choose the wrong order."], "caution": "Some of these results are doubtful; see the notes after them.", "values": {"anisotropy_constant_MJ_per_m3": 0.0033, "anisotropy_energy_meV_per_magnetic_atom": 0.0022, "easy_axis": "[1 0 0.53]", "hard_axis": "[−0.03 0 1]", "direction_is_clear_of_the_k_point_error": false, "orbital_moments_μB": {"spins along [1 0 0.53]": {"Y1": 0.0, "Y2": -0.008, "Mn": 0.01}, "spins along b": {"Y1": -0.004, "Y2": -0.004, "Mn": 0.008}}}, "structure": {"cell": {"a": 10.973, "b": 4.257, "c": 10.195, "beta": 117.63}, "sites": [["Y", "4i", 0.0054, 0, 0.1762], ["Y", "4i", 0.1852, 0, 0.6058], ["Mn", "4i", 0.2777, 0, 0.1342], ["Ge", "4i", 0.3577, 0, 0.9309], ["Ge", "4i", 0.4824, 0, 0.6171]], "relaxed_in": "r²SCAN", "starting_structure": "a calculated one from the Open Quantum Materials Database"}, "ground_state": {"method": "r²SCAN", "program": "dft", "energy_above_hull_meV_per_atom": 0, "magnetic_order": "antiferromagnetic"}, "notes_on_the_results": {"notes": ["Spin–orbit coupling is added to the collinear state by second variation. In r²SCAN the spin moments within atomic spheres are Y1 ±0.06, Y2 ±0.13, Mn ±3.64 μB.", "The easiest direction comes out as [1 0 0.53]. Spins along b cost 0.0022 meV per magnetic atom more, and along [−0.03 0 1], the hardest, 0.0690. The barrier between the first two is K = 0.0033 MJ/m³, to within about 0.0183 from the k-points and how they are summed. K is too near its error, so which direction is easier isn't settled.", "In meV per magnetic atom, the energy along b less that along [1 0 0.53] is made of −0.0003 from spin–orbit coupling in second variation with smearing, +0.0020 from removing the smearing and +0.0005 from the dipolar fields between the atoms (without a sample's shape). Half the change in each element's spin–orbit energy is Y −0.0008, Mn −0.0253, Ge +0.0266. That splits what two elements cause together equally between them, and would add up to the first part if second order were exact. The shares leave out what removing the smearing adds, so they are at best a rough guide to which element causes the anisotropy.", "Orbital moments are means over a site's atoms, projected on orthogonalised (Löwdin) atomic orbitals, in second variation, and positive where parallel to the atom's spin.", "The elements' parts nearly cancel, so second variation may be far off a self-consistent result.", "The dipolar part is summed over the spin density of the run without spin–orbit coupling. It leaves out each atom's field on itself, taking an atom to be all the points that lie nearest to it. With touching spheres as the atoms, it would be −0.0007 meV per magnetic atom, in place of +0.0005.", "In its projected form, r²SCAN sees the spin density only along the direction that is being tested, so a tilt of the spins away from that direction has no exchange field.", "The finest k-mesh has 1,920 points. The directions' energies are summed on it by tetrahedra, which have no smearing but converge more slowly with the k-mesh. The density, the spin and orbital moments and the elements' shares have a Gaussian smearing of 0.1 eV. The PAW data and the cutoff, of 528 eV, are the defaults of the DFT code."]}, "run_times": {"this_property": ["r²SCAN single point (10 atoms, 240 k-points, spin-polarised): 65 s on 8 vCPUs (Intel Xeon).", "NumPy and SciPy, dipolar sum over the spin density: 7 s on 8 vCPUs (Intel Xeon).", "r²SCAN single point with force-theorem magnetic anisotropy, continued from the converged state (10 atoms, 240 k-points, 1,920-point k-mesh for the non-self-consistent bands, spin-polarised): 12 min on 8 vCPUs (Intel Xeon).", "Together these used 1.7 vCPU-hours."]}}